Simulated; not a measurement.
{"molecule": "MoO2(NH2)2", "what": "How diamidodioxomolybdenum ionises, takes up an electron and breaks into ions, in the gas", "formula": "H4MoN2O2", "ligands": {"NH2": "amido"}, "about": "Each species is calculated as one molecule in vacuum, in its lowest form found. Molecules are chosen to fill series, and some have never been made.", "series": ["The ions of MO2(NH2)2, in the gas", "The ions of MoO2X2, in the gas", "The ions of MoOₙ(NH2)2, in the gas", "The ions of MoO2(NH2)ₙ, in the gas", "Ions by the loss of O from MO2(NH2)2, in the gas", "Ions by the loss of O from MoO2X2, in the gas", "Ions by the loss of O from MoO2(NH2)ₙ, in the gas", "Ions by the loss of NH2 from MO2(NH2)2, in the gas", "Ions by the loss of X from MoO2X2, in the gas", "Ions by the loss of NH2 from MoOₙ(NH2)2, in the gas"], "method": {"program": "PySCF 2.15.1, with density fitting. Our own code converges most of its orbitals, by direct minimisation, moves the atoms, and does some of its sums in a faster order.", "structures": "Relaxed in ωB97X-D3(BJ) and def2-TZVP (def2-SVP on C and H past 12 atoms), with core potentials beyond Kr, and with diffuse s and p functions for an anion. Differences of its forces gave the harmonic vibrations. Hirshfeld's charges and spins rest on spherical, spin-restricted Hartree–Fock atoms in their ground configurations, with fractional fillings.", "search": "A neutral's shapes, conformers and spins were searched with the learned potential OrbMol-v2, and then with DFT. Each ion was relaxed in its likely spins, first in def2-SVP, from the neutral's structure, from forms that the potential proposed and, with up to 8 atoms, from stretched and bent ones. It's the lowest form that any start reached, even if its bonds changed. Other isomers weren't searched for, and may lie lower.", "energies": "Differences of single points on those structures, with all electrons and scalar relativity (X2C), in x2c-TZVPPall with diffuse s, p and d functions (on H, x2c-TZVPall with a diffuse s). Each electronic state is the lowest found in ωB97X-D3(BJ), and the other methods start from it. Open shells are unrestricted, and so is a singlet where that was found to lower it. The main method is ωB97M-V, whose VV10 term is added after convergence, and B2GP-PLYP is a double hybrid. Each species has the spin that is lowest in ωB97M-V, unless all three other functionals put another lower. PBE0, and r²SCAN more so, tend to spread a hole or an extra electron too widely, which makes such ions too stable. An anion counts only if it holds its electron, in ωB97M-V and at its own structure, since the energy of one that doesn't depends on the basis.", "CCSD(T)": "On BHandHLYP's determinant of the same state, in x2c-QZVPPall with diffuse s to f functions (on H, x2c-TZVPPall with diffuse s and p). The empty orbitals are cut to the natural ones with fillings over about 10⁻⁴, and MP2 adds the rest. The valence is correlated, with the outer core of groups 1 to 12 and the filled d shell of groups 13 and 14. It isn't extrapolated to a complete basis.", "shared_terms": "Every method's value includes the same spin–orbit shift, from two-component X2C with Boettger's screening, in a split-valence basis, with 30% exact and 70% non-collinear Slater exchange, whose spin part is scaled where a transition metal's spin would otherwise change. In tests that scaling itself lowered a state by up to 0.14 eV (2% of an ionisation energy), and which states had it isn't recorded. The shift can also miss much of a degenerate level's lowering, which matters most in small radicals of heavy metals. Adiabatic values and thresholds are for 0 K, with the same unscaled zero-point energies. Vertical ones have none. An affinity is positive where the anion lies below the neutral.", "neutrals_whose_search_was_refined_in_PBE0-D3(BJ)_in_dft": ["MoO2(NH2)2", "MoO2(NH2)", "NH2"]}, "checks_against_measurements": ["On 24 measured vertical ionisation energies of transition metals' compounds (d⁰ and d¹⁰ halides and oxides, metallocenes and two carbonyls), ωB97M-V is off by a mean of 0.22 eV (2.3%), which passes the limit of 5% that was set beforehand, as do its trends. It had no case like this one, so this counts as unchecked.", "On 23 measured adiabatic ionisation energies of transition metals' compounds (small oxides, carbonyls, Cp compounds and three monofluorides), ωB97M-V is off by a mean of 0.22 eV (2.9%), which passes the limit of 5% that was set beforehand, as do its trends. It had no case like this one, so this counts as unchecked.", "On 36 measured adiabatic electron affinities of transition metals' compounds (mostly oxides and carbonyls, with only two halides), ωB97M-V is off by a mean of 0.20 eV (9.8%), which passes the limit of 12% that was set beforehand, as do its trends. It had no case like this one, so this counts as unchecked.", "On 14 measured vertical detachment energies (two thirds of them of metal halides' closed-shell anions), ωB97M-V is off by a mean of 0.13 eV (2.7%), but that is too few to judge. It gave no value for 1 more. Its mean signed error is -2.0%, and its largest is 0.22 eV. Its differences between related molecules are 17% off, and 5 of the 5 that are clearly not zero have the right sign. The other methods' mean errors are PBE0-D3(BJ) 11.1% on 14, r²SCAN-D4 15.0% on 14, B2GP-PLYP-D3(BJ) 5.4% on 14, CCSD(T) 1.2% on 14.", "On 16 measured thresholds of dissociative ionisation (of halomethanes, three hydrides and three carbonyls), ωB97M-V is off by a mean of 0.25 eV (2.1%), which passes the limit of 3% that was set beforehand, as do its trends. It had no case like this one, so this counts as unchecked.", "Vertical affinities and the other thresholds have no check of their own."], "check_of_the_search": "120 of these molecules, of up to 25 atoms, were drawn at random and calculated again from other starts, with twice the search. Of 63 main-group ones, 59 kept their ionisation energies and adiabatic affinity within 0.05 eV (about 0.5% of an ionisation energy), and in 1 a value changed by over 0.2 eV or only one search found the ion. Of 57 with a transition metal, 54 kept their ionisation energies and adiabatic affinity within 0.05 eV (about 0.5% of an ionisation energy), and in none a value changed by over 0.2 eV or only one search found the ion.", "check_in_a_second_code": "Psi4 1.11 repeated ωB97M-V's single points for 56 small molecules drawn at random, from its own first guess and with no search for the electronic state. Of 99 adiabatic ionisation energies and affinities, 88 agree within 0.02 eV (about 0.2% of an ionisation energy, or 1% of an affinity), and 9 differ by over 0.1 eV. In 8 of those Psi4's total energies are the higher, as they would be if it stopped in a higher state. The median difference is 0.3 meV. ", "doubts": ["Some of these results are doubtful; see the notes after them."], "ionisation": {"vertical_ionisation_energy": {"eV": {"ωB97M-V": 9.83, "PBE0-D3(BJ)": 9.58, "r²SCAN-D4": 9.41, "B2GP-PLYP-D3(BJ)": 9.74, "CCSD(T)": 9.69}, "agreement": "They agree on its sign, and span 0.42 eV (4% of ωB97M-V's).", "of_which_eV": {"spin–orbit": 0.0}}, "adiabatic_ionisation_energy": {"eV": {"ωB97M-V": 9.57, "PBE0-D3(BJ)": 9.45, "r²SCAN-D4": 9.33, "B2GP-PLYP-D3(BJ)": 9.44, "CCSD(T)": 9.5}, "agreement": "They agree on its sign, and span 0.24 eV (3% of ωB97M-V's).", "of_which_eV": {"zero-point": -0.01, "spin–orbit": 0.0}}, "the_ion's_relaxation_from_the_neutral's_structure_in_ωB97M-V_eV": -0.25, "the_orbital_that_is_emptied_in_ωB97M-V": {"percent_on": {"N 2p": 93, "O 2p": 6}, "rms_radius_Å": 1.9, "without_that_electron_it_is_a": "doublet"}}, "attachment": {"adiabatic_electron_affinity": {"eV": {"ωB97M-V": 1.19, "PBE0-D3(BJ)": 1.03, "r²SCAN-D4": 0.89, "B2GP-PLYP-D3(BJ)": 0.86, "CCSD(T)": 1.05}, "agreement": "They agree on its sign, and span 0.33 eV (28% of ωB97M-V's).", "of_which_eV": {"zero-point": 0.05, "spin–orbit": 0.0}}, "anion's_vertical_detachment_energy": {"eV": {"ωB97M-V": 2.36, "PBE0-D3(BJ)": 2.19, "r²SCAN-D4": 1.92, "B2GP-PLYP-D3(BJ)": 1.86, "CCSD(T)": 2.07}, "agreement": "They agree on its sign, and span 0.50 eV (21% of ωB97M-V's).", "of_which_eV": {"spin–orbit": 0.0}}, "the_extra_electron's_orbital_in_the_relaxed_anion_in_ωB97M-V": {"percent_on": {"Mo 4d": 65, "O 2p": 18, "N 2p": 5, "H 1s": 4, "beyond the free atoms' filled and partly filled shells": 4}, "rms_radius_Å": 1.5, "without_that_electron_it_is_a": "singlet"}, "notes": ["At the neutral's structure, MoO2(NH2)2⁻ isn't bound in these calculations, so no vertical affinity is given.", "With its dipole of 3.8 D in ωB97M-V, the neutral may hold an electron very weakly at its own structure, farther out than these bases reach."]}, "breaking": {"a_threshold_is": "The least energy that an electron has to bring, for two parts at rest in their lowest forms. An ion can appear later than that, since no barrier or rate of breaking is calculated, and attachment happens only at the molecule's resonances, which aren't calculated either. A negative threshold means that the step gives out energy. To break a bond into neutrals or an ion pair, an electron usually has to excite the molecule first, which can take several eV more than the energy given. Only the breaks that are listed were calculated, and another, such as one within a ligand or the loss of H2 or HX, may need less.", "breaks": [{"parts": [{"species": "MoO(NH2)2", "name": "diamidooxomolybdenum", "spins": {"MoO(NH2)2": "singlet", "MoO(NH2)2⁺": "doublet", "MoO(NH2)2⁻": "doublet"}, "in_ωB97M-V_eV": {"adiabatic ionisation energy": 7.13, "adiabatic electron affinity": 0.91}}, {"species": "O", "name": "oxygen atom", "spins": {"O": "triplet", "O⁺": "quartet", "O⁻": "doublet"}, "in_ωB97M-V_eV": {"adiabatic ionisation energy": 13.79, "adiabatic electron affinity": 1.47}}], "thresholds": [{"bond dissociation energy at 0 K": "MoO2(NH2)2 → MoO(NH2)2 + O", "eV": {"ωB97M-V": 6.45, "PBE0-D3(BJ)": 6.68, "r²SCAN-D4": 7.12, "B2GP-PLYP-D3(BJ)": 6.94, "CCSD(T)": 6.72}, "agreement": "They agree on its sign, and span 0.67 eV (10% of ωB97M-V's).", "of_which_eV": {"zero-point": -0.09, "spin–orbit": -0.01}}, {"dissociative ionisation": "e⁻ + MoO2(NH2)2 → MoO(NH2)2⁺ + O + 2 e⁻", "eV": {"ωB97M-V": 13.58, "PBE0-D3(BJ)": 13.54, "r²SCAN-D4": 13.83, "B2GP-PLYP-D3(BJ)": 13.84, "CCSD(T)": 13.74}, "agreement": "They agree on its sign, and span 0.30 eV (2% of ωB97M-V's).", "of_which_eV": {"zero-point": -0.06, "spin–orbit": 0.0}, "dissociation_energy_of_MoO2(NH2)2⁺_into_these_in_ωB97M-V_eV": 4.0}, {"dissociative ionisation": "e⁻ + MoO2(NH2)2 → MoO(NH2)2 + O⁺ + 2 e⁻", "eV": {"ωB97M-V": 20.23, "PBE0-D3(BJ)": 20.51, "r²SCAN-D4": 20.81, "B2GP-PLYP-D3(BJ)": 20.59, "CCSD(T)": 20.22}, "agreement": "They agree on its sign, and span 0.59 eV (3% of ωB97M-V's).", "of_which_eV": {"zero-point": -0.09, "spin–orbit": -0.01}, "dissociation_energy_of_MoO2(NH2)2⁺_into_these_in_ωB97M-V_eV": 10.66}, {"dissociative attachment": "e⁻ + MoO2(NH2)2 → MoO(NH2)2⁻ + O", "eV": {"ωB97M-V": 5.54, "PBE0-D3(BJ)": 5.77, "r²SCAN-D4": 6.24, "B2GP-PLYP-D3(BJ)": 6.07, "CCSD(T)": 5.78}, "agreement": "They agree on its sign, and span 0.70 eV (13% of ωB97M-V's).", "of_which_eV": {"zero-point": -0.2, "spin–orbit": 0.0}, "dissociation_energy_of_MoO2(NH2)2⁻_into_these_in_ωB97M-V_eV": 6.72}, {"dissociative attachment": "e⁻ + MoO2(NH2)2 → MoO(NH2)2 + O⁻", "eV": {"ωB97M-V": 4.98, "PBE0-D3(BJ)": 5.31, "r²SCAN-D4": 5.63, "B2GP-PLYP-D3(BJ)": 5.56, "CCSD(T)": 5.33}, "agreement": "They agree on its sign, and span 0.65 eV (13% of ωB97M-V's).", "of_which_eV": {"zero-point": -0.09, "spin–orbit": -0.01}, "dissociation_energy_of_MoO2(NH2)2⁻_into_these_in_ωB97M-V_eV": 6.16}, {"ion pair": "e⁻ + MoO2(NH2)2 → MoO(NH2)2⁺ + O⁻ + e⁻", "eV": {"ωB97M-V": 12.11, "PBE0-D3(BJ)": 12.17, "r²SCAN-D4": 12.34, "B2GP-PLYP-D3(BJ)": 12.47, "CCSD(T)": 12.35}, "agreement": "They agree on its sign, and span 0.36 eV (3% of ωB97M-V's).", "of_which_eV": {"zero-point": -0.06, "spin–orbit": 0.0}}]}, {"parts": [{"species": "MoO2(NH2)", "name": "amidodioxomolybdenum", "spins": {"MoO2(NH2)": "doublet", "MoO2(NH2)⁺": "singlet", "MoO2(NH2)⁻": "singlet"}, "in_ωB97M-V_eV": {"adiabatic ionisation energy": 8.61, "adiabatic electron affinity": 1.71}}, {"species": "NH2", "name": "amino radical", "spins": {"NH2": "doublet", "NH2⁺": "triplet", "NH2⁻": "singlet"}, "in_ωB97M-V_eV": {"adiabatic ionisation energy": 11.11, "adiabatic electron affinity": 0.67}}], "thresholds": [{"bond dissociation energy at 0 K": "MoO2(NH2)2 → MoO2(NH2) + NH2", "eV": {"ωB97M-V": 3.72, "PBE0-D3(BJ)": 3.73, "r²SCAN-D4": 3.75, "B2GP-PLYP-D3(BJ)": 3.86, "CCSD(T)": 3.76}, "agreement": "They agree on its sign, and span 0.14 eV (4% of ωB97M-V's).", "of_which_eV": {"zero-point": -0.18, "spin–orbit": 0.0}}, {"dissociative ionisation": "e⁻ + MoO2(NH2)2 → MoO2(NH2)⁺ + NH2 + 2 e⁻", "eV": {"ωB97M-V": 12.33, "PBE0-D3(BJ)": 12.26, "r²SCAN-D4": 12.17, "B2GP-PLYP-D3(BJ)": 12.12, "CCSD(T)": 12.23}, "agreement": "They agree on its sign, and span 0.21 eV (2% of ωB97M-V's).", "of_which_eV": {"zero-point": -0.15, "spin–orbit": 0.0}, "dissociation_energy_of_MoO2(NH2)2⁺_into_these_in_ωB97M-V_eV": 2.76}, {"dissociative ionisation": "e⁻ + MoO2(NH2)2 → MoO2(NH2) + NH2⁺ + 2 e⁻", "eV": {"ωB97M-V": 14.82, "PBE0-D3(BJ)": 14.83, "r²SCAN-D4": 14.83, "B2GP-PLYP-D3(BJ)": 14.94, "CCSD(T)": 14.89}, "agreement": "They agree on its sign, and span 0.12 eV (1% of ωB97M-V's).", "of_which_eV": {"zero-point": -0.24, "spin–orbit": 0.0}, "dissociation_energy_of_MoO2(NH2)2⁺_into_these_in_ωB97M-V_eV": 5.25}, {"dissociative attachment": "e⁻ + MoO2(NH2)2 → MoO2(NH2)⁻ + NH2", "eV": {"ωB97M-V": 2.01, "PBE0-D3(BJ)": 2.25, "r²SCAN-D4": 2.36, "B2GP-PLYP-D3(BJ)": 2.33, "CCSD(T)": 2.08}, "agreement": "They agree on its sign, and span 0.35 eV (17% of ωB97M-V's).", "of_which_eV": {"zero-point": -0.22, "spin–orbit": 0.0}, "dissociation_energy_of_MoO2(NH2)2⁻_into_these_in_ωB97M-V_eV": 3.2}, {"dissociative attachment": "e⁻ + MoO2(NH2)2 → MoO2(NH2) + NH2⁻", "eV": {"ωB97M-V": 3.05, "PBE0-D3(BJ)": 3.19, "r²SCAN-D4": 3.22, "B2GP-PLYP-D3(BJ)": 3.22, "CCSD(T)": 3.04}, "agreement": "They agree on its sign, and span 0.18 eV (6% of ωB97M-V's).", "of_which_eV": {"zero-point": -0.19, "spin–orbit": 0.0}, "dissociation_energy_of_MoO2(NH2)2⁻_into_these_in_ωB97M-V_eV": 4.23}, {"ion pair": "e⁻ + MoO2(NH2)2 → MoO2(NH2)⁺ + NH2⁻ + e⁻", "eV": {"ωB97M-V": 11.66, "PBE0-D3(BJ)": 11.72, "r²SCAN-D4": 11.64, "B2GP-PLYP-D3(BJ)": 11.47, "CCSD(T)": 11.5}, "agreement": "They agree on its sign, and span 0.25 eV (2% of ωB97M-V's).", "of_which_eV": {"zero-point": -0.16, "spin–orbit": 0.0}}]}], "notes": ["In ωB97M-V the lowest dissociative ionisation here is e⁻ + MoO2(NH2)2 → MoO2(NH2)⁺ + NH2 + 2 e⁻, at 12.33 eV. It's the lowest in the other methods too.", "In ωB97M-V the lowest dissociative attachment here is e⁻ + MoO2(NH2)2 → MoO2(NH2)⁻ + NH2, at 2.01 eV. It's the lowest in the other methods too."]}, "structures": [{"species": "MoO2(NH2)2", "spin": "singlet", "in_ωB97X-D3(BJ)": {"parts": [{"part": "Mo", "count": 1, "Hirshfeld_charge_e": 0.94}, {"part": "O", "count": 2, "distances_Å": {"Mo–O": 1.678}, "Hirshfeld_charge_e": -0.37}, {"part": "NH2", "count": 2, "distances_Å": {"Mo–N": 1.934}, "Hirshfeld_charge_e": -0.1}], "angles_degrees": {"N–Mo–N": [111], "N–Mo–O": [108], "O–Mo–O": [114]}, "zero_point_energy_eV": 1.565, "atoms_Å": "Mo 0.000 0.000 0.000; O 1.033 -0.649 1.152; O 0.526 -0.215 -1.579; N -0.137 1.902 0.324; H -0.260 2.586 -0.406; H 0.037 2.332 1.219; N -1.717 -0.872 0.181; H -2.339 -1.051 -0.592; H -2.035 -1.313 1.031"}}, {"species": "MoO2(NH2)2⁺", "spin": "doublet", "⟨S²⟩_in_ωB97M-V": 0.77, "starts_relaxed": {"by the learned potential": 28, "by DFT": 3}, "in_ωB97X-D3(BJ)": {"parts": [{"part": "Mo", "count": 1, "Hirshfeld_charge_e": 1.04, "Hirshfeld_spin": -0.06}, {"part": "O", "count": 2, "distances_Å": {"Mo–O": 1.659}, "Hirshfeld_charge_e": -0.27, "Hirshfeld_spin": 0.01}, {"part": "NH2", "count": 1, "distances_Å": {"Mo–N": 1.905}, "Hirshfeld_charge_e": 0.1, "Hirshfeld_spin": 0.14}, {"part": "NH2", "count": 1, "distances_Å": {"Mo–N": 2.125}, "Hirshfeld_charge_e": 0.4, "Hirshfeld_spin": 0.89}], "angles_degrees": {"N–Mo–N": [106], "N–Mo–O": [106, 113], "O–Mo–O": [113]}, "zero_point_energy_eV": 1.555, "atoms_Å": "Mo 0.000 0.000 0.000; O 1.306 -0.555 0.860; O 0.098 -0.362 -1.616; N -0.355 1.844 0.319; H -0.723 2.481 -0.383; H 0.010 2.361 1.115; N -1.693 -1.046 0.745; H -2.520 -1.285 0.190; H -1.780 -1.408 1.698"}}, {"species": "MoO2(NH2)2⁻", "spin": "doublet", "⟨S²⟩_in_ωB97M-V": 0.75, "starts_relaxed": {"by the learned potential": 28, "by DFT": 2}, "in_ωB97X-D3(BJ)": {"parts": [{"part": "Mo", "count": 1, "Hirshfeld_charge_e": 0.67, "Hirshfeld_spin": 0.81}, {"part": "O", "count": 2, "distances_Å": {"Mo–O": 1.723}, "Hirshfeld_charge_e": -0.53, "Hirshfeld_spin": 0.04}, {"part": "NH2", "count": 2, "distances_Å": {"Mo–N": 2.029}, "Hirshfeld_charge_e": -0.31, "Hirshfeld_spin": 0.06}], "angles_degrees": {"N–Mo–N": [86], "N–Mo–O": [112, 113, 114], "O–Mo–O": [116]}, "zero_point_energy_eV": 1.519, "atoms_Å": "Mo 0.000 0.000 0.000; O 0.349 -1.354 1.006; O 1.146 0.350 -1.237; N -0.535 1.627 1.088; H -1.187 2.264 0.646; H 0.170 2.168 1.572; N -1.900 0.014 -0.711; H -2.619 0.301 -0.058; H -2.247 -0.764 -1.255"}}], "notes_on_the_results": {"doubts": ["CCSD(T) is unsure, since its triples move it by 0.65 eV for e⁻ + MoO2(NH2)2 → MoO(NH2)2 + O⁺ + 2 e⁻ (and over 0.6 eV for 2 more thresholds).", "The methods disagree on the spin of MoO(NH2)2: the triplet is lower in PBE0-D3(BJ) and r²SCAN-D4, by up to 0.11 eV. The relaxed MoO(NH2)2 is taken as the singlet in every method.", "In the reference determinant of B2GP-PLYP-D3(BJ), MoO2(NH2)2⁺ at the neutral's structure is a mixture of spins (⟨S²⟩ is 0.97, against 0.75 for a pure doublet), which makes B2GP-PLYP-D3(BJ) less sure."]}, "run_times": ["ωB97X-D3(BJ) relaxations of a neutral species, with its vibrations, and its single points in four functionals and with spin–orbit coupling, and its ions at that structure, its Hartree–Fock orbitals and its dipole in small fields, in PySCF, 5 runs (1 to 9 atoms): 36 to 1,024 s each on 4 vCPUs (AMD EPYC, Intel Xeon).", "CCSD(T) in a quadruple-zeta basis, in PySCF, 17 runs (6 to 9 atoms): 69 to 1,624 s each on 16 vCPUs (AMD EPYC, Intel Xeon).", "search over the ions' shapes, conformers and spins, with the learned potential OrbMol-v2, 4 runs (3 to 9 atoms): 16 to 43 s each on 4 vCPUs (AMD EPYC, Intel Xeon).", "ωB97X-D3(BJ) relaxations of a cation, with its vibrations, and its single points in four functionals and with spin–orbit coupling, in PySCF, 5 runs (1 to 9 atoms): 7 to 1,013 s each on 4 vCPUs (AMD EPYC, Intel Xeon).", "ωB97X-D3(BJ) relaxations of an anion, with its vibrations, and its single points in four functionals and with spin–orbit coupling, in PySCF, 5 runs (1 to 9 atoms): 10 to 1,570 s each on 4 vCPUs (AMD EPYC, Intel Xeon).", "search over shapes, conformers and spins, with the learned potential OrbMol-v2 (8 atoms): 33 s on 4 vCPUs (AMD EPYC).", "CCSD(T) in a quadruple-zeta basis, in PySCF, 6 runs (1 to 3 atoms): 5 to 10 s each on 4 vCPUs (AMD EPYC)."]}